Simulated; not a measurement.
{"formula": "WOCl4", "space_group": "I4", "property": "the electronic and static permittivities, Born charges and optical vibrations at Γ", "method": {"name": "the dielectric response, starting from the crystal as relaxed in HSE06", "program": "our DFT code", "run_in": "HSE06", "as_run": ["Our DFT code calculated the response to a field and the vibrations at Γ by perturbation theory in HSE06, for the relaxed crystal."], "by_quantity": ["birefringence: HSE06, of the electrons alone, at long wavelengths; in size", "refractive index: HSE06, of the electrons alone, at long wavelengths"], "in_general": "Perturbation theory gives the electronic permittivity and, except in most magnets, the Born charges. Where it can't take the ground state's functional, another stands in. Harmonic vibrations give the ions' part. Against measurements, r²SCAN's electronic permittivity was typically 5% off (HSE06's 2%), at worst 31% high or 66% low, and the top frequency 3%. Across 120 crystals, r²SCAN's static permittivity was typically 4% off below 20, and 21% above. Our DFT code gives the electrons' response and force constants. A repeat uses VASP. Our own scripts take slopes where runs give only forces or Berry phases, impose symmetry and sum rules, find the modes, and apply Gonze and Lee's formulas."}, "notes": ["Our DFT code calculated the response to a field and the vibrations at Γ by perturbation theory in HSE06, for the relaxed crystal."], "caution": "Some of these results are doubtful; see the notes after them.", "structure": {"cell": {"a": 9.592, "c": 3.99}, "sites": [["W", "2a", 0, 0, 0], ["O", "2a", 0, 0, 0.4272], ["Cl", "8c", 0.0523, 0.7704, 0.915]], "relaxed_in": "HSE06", "starting_structure": "a measured one from the Crystallography Open Database"}, "values": {"electronic_permittivity": 2.7, "static_permittivity": 3.5, "refractive_index": 1.644, "birefringence": 0.011, "lowest_optical_vibration_at_Γ_in_cm⁻¹": 21, "highest_vibration_at_Γ_without_the_longitudinal_shift_in_cm⁻¹": 892, "highest_vibration_at_Γ_with_the_longitudinal_shift_in_cm⁻¹": 966}, "notes_on_the_results": {"notes": ["Electronic permittivity ε∞, with the ions held: 2.71 in the plane of a and b and 2.68 along c, with a mean of 2.70. Well below the gap and above the vibrations, the mean gives a refractive index of 1.644, and the birefringence is 0.011, with the lower index for a field along c.", "Born charges in e, as means over directions: W +4.95, O −1.77 (principal values −4.41, −0.46 and −0.46), Cl −0.79 (principal values −1.76, −0.38 and −0.24). For a shift and a field along c they are +5.50, −4.41 and −0.27.", "Static permittivity, with the ions free and the cell held: 3.59 in the plane of a and b and 3.36 along c, with a mean of 3.51. Of the 0.81 that the ions add to the mean, 0.33 comes from the vibration at 372 cm⁻¹ (kinetic energy 79% Cl and 20% W), 0.17 from that at 136 cm⁻¹ (85% Cl and 12% W) and 0.15 from that at 892 cm⁻¹ (93% O). The polar vibrations' mean frequency, weighted by what each adds and taken over inverse squares, is 231 cm⁻¹. That leaves out those under 136 cm⁻¹, which together add only 0.02.", "Optical vibrations at Γ, without the longitudinal shift, in cm⁻¹: 21*, 100, 118* (×2), 136* (×2), 174*, 212, 328, 339* (×2), 372* (×2), 402*, 892*. Those marked * are infrared-active. The lowest one's kinetic energy is 100% Cl, and the highest one's 93% O. With the field that a long polar wave brings, the highest frequency in any direction is 966 cm⁻¹."], "on_the_method": {"caveats": ["Its layers, chains or molecules are all but unbound in this functional, so its volume probably depends on where the relaxation stopped."]}}, "run_times": {"this_calculation": ["Our DFT code, HSE06 DFPT Γ-point phonons with their ground state (6 atoms, 81 k-points): 69 s on 32 vCPUs (AMD EPYC).", "Our DFT code, HSE06 single point (6 atoms, 24 k-points): 7 s on 16 vCPUs (AMD EPYC).", "Our DFT code, HSE06 DFPT permittivity and Born charges with their ground state (6 atoms, 24 k-points, 24-point k-mesh for the field's response in a reduced basis, 12-point k-mesh for the exact exchange in that response): 8.5 min on 32 vCPUs (AMD EPYC).", "Together these used 5.2 vCPU-hours."]}}